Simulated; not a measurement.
{"formula": "Cd3In", "space_group": "Pm-3m", "property": "orbital make-up of the electronic states", "method": {"name": "r²SCAN, with Löwdin's projections of the states", "program": "our DFT code", "known_error": "In our tests on 61 crystals, our DFT code and VASP agreed within 0.05 eV on a centre and 1 point on a share nine times in ten, but another choice of orbitals often changes a share by 10 to 60% of itself, and typically moves a centre by 0.1 eV, or by 0.3 for an early metal's d and 0.7 for a metal's p."}, "notes": ["Our DFT code projects the states on free atoms' orbitals, made orthogonal by Löwdin's method, and our own script averages over energy, so counts and shares are approximate.", "A shell's centre is the mean energy of the middle 80% of its filled states, over all its element's atoms, and its marks are the means around their 10% and 90% points. Its count includes its share of the bonds, so a formally empty shell has one too.", "In our tests against measurement (in arXiv:1505.05245 and arXiv:2007.11150), r²SCAN put the d states of Zn and Cd 1.6 to 3.2 eV too high.", "Energies are from the Fermi level, and states are counted down to −17 eV. A shell may have gaps between its marks, so its centre is a mean and needn't be a level. Weight in a distant band can pull a mark far out, and the centre too.", "Densities of states are of both spins, and are converged to about 5%, except beside narrow peaks and in dips. Those at the Fermi level are averaged over about 0.1 eV, so beside a steep edge they take in its tail.", "These states are calculated without spin–orbit coupling, which would split In 5p."], "caution": "Some of these results are doubtful; see the notes after them.", "values": {"filled_shells": {"Cd 4d": {"electrons_per_atom": 10.0, "centre_eV": -9.41, "lower_mark_eV": -9.9, "upper_mark_eV": -9.0}, "In 5s": {"electrons_per_atom": 1.7, "centre_eV": -5.36, "lower_mark_eV": -9.1, "upper_mark_eV": -1.6}, "In 5p": {"electrons_per_atom": 3.0, "centre_eV": -3.12, "lower_mark_eV": -7.2, "upper_mark_eV": -0.6}}, "states_at_the_fermi_level_per_eV_per_atom": 0.31, "mean_states_per_eV_per_atom_in_ranges_from_the_fermi_level": {"−1.5 to 0 eV": 0.35, "−0.3 to 0 eV": 0.32, "0 to 0.3 eV": 0.31, "0 to 1.5 eV": 0.37}, "shares_at_the_fermi_level_percent": {"In 5p": 35, "In 5s": 5, "Cd 4d": 2, "the rest": 58}, "states_at_the_fermi_level_per_eV_per_atom_of_its_element": {"Cd 4d": 0.007, "In 5s": 0.066, "In 5p": 0.44}}, "structure": {"cell": {"a": 4.497}, "sites": [["Cd", "3c", 0, 0.5, 0.5], ["In", "1a", 0, 0, 0]], "relaxed_in": "r²SCAN", "starting_structure": "a calculated one from the Materials Project"}, "ground_state": {"method": "r²SCAN", "program": "our DFT code", "energy_above_hull_meV_per_atom": 27, "magnetic_order": "none"}, "notes_on_the_results": {"notes": ["Within 1.5 eV of the Fermi level the density of states, per eV and atom and averaged over about 0.1 eV, is highest (0.44) at +0.80 eV. Within 1.5 eV of the Fermi level it is lowest (0.30) at +0.05 eV.", "The rest of the states lies in shells that aren't named, such as most elements' outer s, or in no orbital, as between the atoms. At the Fermi level it is so large that the named shells are a poor description. Most metals' empty p shells aren't projected on, so their neighbours' counts and shares take in part of that weight."]}, "run_times": {"this_property": ["Our DFT code, r²SCAN single point with density of states (4 atoms, 8×8×8 k-mesh, 15×15×15 k-mesh for the density of states): 11 s on 4 vCPUs (AMD EPYC)."]}}